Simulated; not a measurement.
{"material": "amorphous Ti₀.₇Al₀.₃O₁.₈₅ on InGaP₂", "family": "amorphous insulators on silicon, germanium and other cubic channels", "design": {"channel": "InGaP2", "host": "Ti", "guest": "Al", "share": 0.3, "nitrogen": 0}, "what": "one cell of amorphous Ti₀.₇Al₀.₃O₁.₈₅", "formula": "Al12Ti28O74", "method": "Quenched from the melt with the learned potential PET-MAD, which also gave the vibrations, and relaxed with its cell in r²SCAN (our DFT code). The gap with vibrations is from one snapshot, so its difference from the gap at rest is noisy. A gap is at Γ. It passes over one filled level for every 20 anions, and up to as many empty ones that are spread over fewer than ten atoms. The number of empty levels that are passed over is 2 in r²SCAN, 2 in HSE06, and in dielectric-dependent PBE0 2 at rest and 0 in the snapshot. So those four gaps may not all end on the same level. With no empty level passed over in each, and the same filled ones, the gaps would be 3.21, 4.48, 5.43 and 5.09 eV. Our DFT code is version 0.2.0, and VASP is version 6.6.1, in our patched build r10. PET-MAD gives forces in two ways, as the gradient of its energy and by a quicker direct prediction, which needn't agree with it. This cell was quenched with the gradient, and the glasses in the method's own check against measurements with the direct forces. The optical permittivity is from r²SCAN in VASP.", "check_against_measurements": {"summary": "This method failed its check, against internal photoemission from one group on 12 channels and photoemission from seven groups on silicon. Between channels, a change in the insulator's conduction edge over the channel's valence edge was 0.68 eV off (root mean square), where 0.5 was allowed and predicting no change gives 0.70. A change of insulator was 0.69 eV off for electrons, against 0.64, and 0.87 for holes, against 0.92. Without silica, both were about twice as far off as predicting no change. Against internal photoemission, the conduction edges of insulators other than silica lay 0.5 eV too low on silicon, on average, and 0.5 eV too high on germanium. Barriers for holes were 0.7 eV too high on average, and Al₂O₃'s and HfO₂'s on silicon 0.9 to 2.3 eV too high. Nine of the alloy channels weren't compared, SiGe among them. The channel's gap, which the barrier for electrons subtracts, is unchecked, as are the density, the permittivity and the bonds.", "properties": {}}, "caveats": ["By our own rule, a cell is partly crystallised if its cations' strongest Bragg peak is over half a perfect crystal's. Glassy ones have 0.15 to 0.4 of it, and some lie between.", "The hybrid's gaps of these glasses can miss those of real films by about 2 eV either way. Silica's is 9.9 eV against a measured 8.9 (Afanas'ev and Stesmans, 2000)."], "quench_ps": 13.8, "partly_crystallised": false, "density_g_cm3": 2.964, "optical_permittivity_zz": 3.735, "gap_ev": {"r2scan": 3.447, "hse06": 4.682, "dielectric_dependent_pbe0": 5.628, "dielectric_dependent_pbe0_with_vibrations": 5.085}, "cations": {"Al": {"anions_around": 4.25, "median_bond_angstrom": 1.785}, "Ti": {"anions_around": 4.893, "median_bond_angstrom": 1.874}}, "largest_force_left_ev_angstrom": 0.055, "structure_from_learned_potential": {"lattice_angstrom": [[11.719, 0.0, 0.0], [0.0, 11.719, 0.0], [0.0, 0.0, 11.719]], "sites_fractional": [["O", 0.5598, 0.9933, 0.5337], ["O", 0.6813, 0.1936, 0.5467], ["O", 0.1559, 0.082, 0.5157], ["O", 0.5069, 0.6246, 0.9639], ["Ti", 0.6968, 0.0459, 0.4849], ["Ti", 0.8175, 0.9764, 0.2196], ["Al", 0.1974, 0.3508, 0.7267], ["Ti", 0.8043, 0.2872, 0.6226], ["O", 0.2148, 0.3624, 0.5778], ["O", 0.0318, 0.2379, 0.3988], ["O", 0.5163, 0.7579, 0.6353], ["Ti", 0.9354, 0.8368, 0.4484], ["O", 0.7159, 0.0119, 0.3393], ["O", 0.8631, 0.6143, 0.121], ["O", 0.9787, 0.2295, 0.8676], ["Ti", 0.8213, 0.9768, 0.732], ["Al", 0.3126, 0.5496, 0.2813], ["O", 0.304, 0.5602, 0.66], ["O", 0.6948, 0.9609, 0.8403], ["Al", 0.3129, 0.181, 0.0672], ["O", 0.9371, 0.9544, 0.3575], ["Ti", 0.4074, 0.9279, 0.001], ["O", 0.3383, 0.896, 0.5129], ["Ti", 0.6015, 0.5397, 0.8882], ["O", 0.2563, 0.5135, 0.4238], ["O", 0.4485, 0.3405, 0.595], ["Ti", 0.062, 0.8902, 0.2428], ["O", 0.4814, 0.5519, 0.5137], ["O", 0.2233, 0.2723, 0.9836], ["O", 0.1489, 0.2093, 0.7065], ["O", 0.8727, 0.3636, 0.264], ["O", 0.2378, 0.2543, 0.3994], ["O", 0.9758, 0.0173, 0.7462], ["Ti", 0.1276, 0.6224, 0.4072], ["O", 0.9368, 0.8664, 0.1508], ["O", 0.9244, 0.6431, 0.8963], ["O", 0.2698, 0.6993, 0.3433], ["O", 0.2844, 0.1974, 0.2099], ["O", 0.7843, 0.1369, 0.7748], ["Ti", 0.0566, 0.8681, 0.7306], ["Ti", 0.1245, 0.2353, 0.5231], ["Ti", 0.0476, 0.2958, 0.0061], ["O", 0.4775, 0.2037, 0.4089], ["Ti", 0.8606, 0.4628, 0.3802], ["O", 0.9483, 0.2251, 0.617], ["O", 0.7975, 0.9709, 0.5771], ["O", 0.6734, 0.2277, 0.9407], ["O", 0.313, 0.0412, 0.0335], ["Ti", 0.5056, 0.7159, 0.0972], ["O", 0.8003, 0.7723, 0.3882], ["Ti", 0.5931, 0.3209, 0.0414], ["Ti", 0.1259, 0.1862, 0.2807], ["Ti", 0.4976, 0.1939, 0.5628], ["O", 0.8712, 0.1163, 0.1966], ["O", 0.629, 0.6779, 0.181], ["O", 0.3836, 0.642, 0.1729], ["O", 0.0545, 0.4402, 0.0193], ["Ti", 0.4862, 0.8517, 0.5172], ["Al", 0.0137, 0.1625, 0.7398], ["O", 0.7882, 0.3538, 0.7602], ["Ti", 0.2641, 0.008, 0.5936], ["Ti", 0.9297, 0.7138, 0.0303], ["O", 0.1801, 0.833, 0.1659], ["Al", 0.8233, 0.2569, 0.8739], ["O", 0.7891, 0.7862, 0.9694], ["O", 0.1911, 0.9413, 0.7143], ["O", 0.6952, 0.6272, 0.5273], ["Ti", 0.3444, 0.38, 0.9526], ["O", 0.8657, 0.8275, 0.7511], ["O", 0.8666, 0.299, 0.0202], ["O", 0.314, 0.8273, 0.9325], ["Ti", 0.5698, 0.6102, 0.6196], ["Al", 0.6878, 0.8937, 0.9788], ["O", 0.4355, 0.2764, 0.0596], ["O", 0.0572, 0.2406, 0.1494], ["Al", 0.1581, 0.5912, 0.6939], ["O", 0.0511, 0.771, 0.3606], ["O", 0.2799, 0.5036, 0.9998], ["O", 0.1191, 0.4681, 0.7658], ["O", 0.5517, 0.8372, 0.9963], ["Ti", 0.6155, 0.1125, 0.8424], ["Al", 0.4831, 0.3546, 0.7483], ["Ti", 0.6796, 0.6833, 0.3841], ["Al", 0.151, 0.5376, 0.0774], ["Al", 0.3036, 0.7703, 0.2178], ["Ti", 0.8267, 0.259, 0.1648], ["O", 0.1116, 0.6315, 0.5544], ["O", 0.6649, 0.4738, 0.0422], ["O", 0.668, 0.2752, 0.1664], ["O", 0.1758, 0.5345, 0.2209], ["Al", 0.8116, 0.7165, 0.8354], ["O", 0.3778, 0.1111, 0.6148], ["O", 0.547, 0.2123, 0.7391], ["Ti", 0.3679, 0.2752, 0.3207], ["O", 0.7235, 0.9684, 0.1016], ["O", 0.6908, 0.6371, 0.8037], ["O", 0.5518, 0.7761, 0.3983], ["O", 0.0138, 0.8474, 0.5843], ["O", 0.0578, 0.8674, 0.9077], ["Al", 0.728, 0.5644, 0.1552], ["O", 0.5119, 0.3928, 0.9049], ["O", 0.1401, 0.72, 0.7736], ["O", 0.3958, 0.4188, 0.2816], ["O", 0.7363, 0.5428, 0.3083], ["Ti", 0.3412, 0.4725, 0.5463], ["O", 0.1, 0.6722, 0.0304], ["O", 0.8177, 0.3967, 0.5151], ["Ti", 0.1669, 0.7699, 0.9239], ["O", 0.507, 0.0457, 0.9214], ["O", 0.5483, 0.4945, 0.7332], ["O", 0.9868, 0.543, 0.3863], ["O", 0.1183, 0.0374, 0.2638], ["O", 0.3345, 0.3524, 0.7953], ["O", 0.4138, 0.8504, 0.1496]]}, "structure_after_r2scan": {"lattice_angstrom": [[11.455, -0.107, -0.234], [-0.107, 11.78, -0.108], [-0.234, -0.108, 11.832]], "sites_fractional": [["O", 0.5548, 0.9813, 0.5287], ["O", 0.6743, 0.1864, 0.546], ["O", 0.1458, 0.0743, 0.514], ["O", 0.5031, 0.6193, 0.9564], ["Ti", 0.6916, 0.0379, 0.483], ["Ti", 0.8144, 0.978, 0.2232], ["Al", 0.1903, 0.3583, 0.7188], ["Ti", 0.7987, 0.2877, 0.614], ["O", 0.2119, 0.3657, 0.5727], ["O", 0.0305, 0.2431, 0.3953], ["O", 0.5204, 0.7585, 0.6424], ["Ti", 0.9422, 0.838, 0.4493], ["O", 0.7096, 0.0023, 0.3384], ["O", 0.8671, 0.6161, 0.1288], ["O", 0.9787, 0.2348, 0.857], ["Ti", 0.817, 0.9736, 0.7337], ["Al", 0.3165, 0.5514, 0.2845], ["O", 0.307, 0.563, 0.6626], ["O", 0.6904, 0.9558, 0.8396], ["Al", 0.3122, 0.1849, 0.0683], ["O", 0.9385, 0.9549, 0.3594], ["Ti", 0.4088, 0.9292, 0.0095], ["O", 0.3298, 0.8833, 0.5151], ["Ti", 0.6023, 0.5362, 0.8894], ["O", 0.2559, 0.5175, 0.4257], ["O", 0.4461, 0.3388, 0.5938], ["Ti", 0.0647, 0.8965, 0.248], ["O", 0.4893, 0.5527, 0.5233], ["O", 0.22, 0.2703, 0.9805], ["O", 0.1449, 0.215, 0.6971], ["O", 0.8739, 0.3767, 0.2554], ["O", 0.2431, 0.2459, 0.4024], ["O", 0.9755, 0.0187, 0.7495], ["Ti", 0.1318, 0.629, 0.408], ["O", 0.937, 0.8663, 0.1529], ["O", 0.9267, 0.6455, 0.9041], ["O", 0.2799, 0.6981, 0.3438], ["O", 0.2773, 0.2175, 0.2048], ["O", 0.7789, 0.1298, 0.7749], ["Ti", 0.0599, 0.8736, 0.7356], ["Ti", 0.1289, 0.2307, 0.5186], ["Ti", 0.0447, 0.2985, 0.9989], ["O", 0.4809, 0.202, 0.4057], ["Ti", 0.8599, 0.4644, 0.3786], ["O", 0.9359, 0.216, 0.6106], ["O", 0.7936, 0.9678, 0.5783], ["O", 0.6708, 0.2244, 0.9334], ["O", 0.3178, 0.0431, 0.0479], ["Ti", 0.5029, 0.714, 0.0894], ["O", 0.8029, 0.7673, 0.3984], ["Ti", 0.5995, 0.3174, 0.0395], ["Ti", 0.1219, 0.1957, 0.2766], ["Ti", 0.4948, 0.1944, 0.5607], ["O", 0.8718, 0.1182, 0.2119], ["O", 0.6317, 0.6798, 0.1662], ["O", 0.3829, 0.6419, 0.1711], ["O", 0.0531, 0.4424, 0.0095], ["Ti", 0.4806, 0.8389, 0.519], ["Al", 0.0102, 0.1629, 0.7325], ["O", 0.782, 0.3488, 0.753], ["Ti", 0.2582, 0.9998, 0.5897], ["Ti", 0.9306, 0.7158, 0.0398], ["O", 0.1863, 0.8406, 0.1808], ["Al", 0.8191, 0.2542, 0.8654], ["O", 0.7903, 0.7867, 0.9704], ["O", 0.1971, 0.9489, 0.7205], ["O", 0.7071, 0.6278, 0.5455], ["Ti", 0.3444, 0.3784, 0.949], ["O", 0.867, 0.8261, 0.7533], ["O", 0.8666, 0.293, 0.0114], ["O", 0.3127, 0.823, 0.9428], ["Ti", 0.5799, 0.6136, 0.6357], ["Al", 0.6876, 0.8929, 0.9769], ["O", 0.4377, 0.2788, 0.0581], ["O", 0.042, 0.2496, 0.1465], ["Al", 0.1587, 0.597, 0.6896], ["O", 0.0589, 0.7772, 0.3633], ["O", 0.2813, 0.5011, 0.9964], ["O", 0.1116, 0.4747, 0.7531], ["O", 0.549, 0.8359, 0.9931], ["Ti", 0.6091, 0.1065, 0.8388], ["Al", 0.48, 0.3506, 0.748], ["Ti", 0.6798, 0.6754, 0.4037], ["Al", 0.1546, 0.5374, 0.0756], ["Al", 0.3125, 0.7711, 0.2216], ["Ti", 0.8466, 0.2587, 0.1609], ["O", 0.1167, 0.6436, 0.5525], ["O", 0.6678, 0.4725, 0.0442], ["O", 0.6819, 0.2687, 0.1581], ["O", 0.1791, 0.5259, 0.2176], ["Al", 0.814, 0.7179, 0.8376], ["O", 0.373, 0.1071, 0.6029], ["O", 0.5397, 0.2084, 0.7366], ["Ti", 0.3712, 0.2798, 0.3235], ["O", 0.724, 0.9728, 0.098], ["O", 0.689, 0.6361, 0.8004], ["O", 0.5486, 0.7637, 0.4023], ["O", 0.0178, 0.853, 0.5878], ["O", 0.0629, 0.8698, 0.9091], ["Al", 0.7287, 0.5657, 0.159], ["O", 0.514, 0.3883, 0.9028], ["O", 0.1385, 0.723, 0.7719], ["O", 0.4039, 0.4245, 0.2968], ["O", 0.7298, 0.5456, 0.3118], ["Ti", 0.3443, 0.4771, 0.5484], ["O", 0.1056, 0.6751, 0.0397], ["O", 0.8157, 0.3942, 0.5068], ["Ti", 0.1639, 0.7641, 0.9247], ["O", 0.502, 0.0436, 0.9205], ["O", 0.545, 0.4909, 0.7367], ["O", 0.987, 0.5493, 0.3866], ["O", 0.1169, 0.0483, 0.2601], ["O", 0.3294, 0.3535, 0.7925], ["O", 0.4229, 0.8506, 0.1537]]}, "run_times": ["r²SCAN and HSE06 on the channel's crystal in our DFT code (8 atoms): 85 s on 16 vCPUs (Intel Xeon).", "melt and quench of the insulator on the channel with PET-MAD, 10 runs (234 atoms): 508 to 1,256 s each on 16 vCPUs (AMD EPYC, Intel Xeon).", "r²SCAN relaxation of the stack in our DFT code, 10 runs (234 atoms): 165 to 894 s each on 16 vCPUs (AMD EPYC, Intel Xeon).", "melt, quench and vibrations of the glass with PET-MAD, on its energy's gradient, 6 runs (114 atoms): 4,438 to 4,756 s each on 4 vCPUs (AMD EPYC).", "r²SCAN relaxation of the glass in our DFT code, 6 runs (114 atoms): 216 to 550 s each on 16 vCPUs (AMD EPYC, Intel Xeon).", "levels of the glass in our DFT code, once with HSE06 and twice with dielectric-dependent PBE0, 6 runs (114 atoms): 362 to 529 s each on 16 vCPUs (AMD EPYC, Intel Xeon)."]}